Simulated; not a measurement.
{"formula": "Ba2MgP2", "space_group": "Ibam", "property": "lattice thermal conductivity", "of": {"temperature_K": 600}, "method": {"name": "the phonons' Boltzmann equation with three-phonon, four-phonon and isotope scattering, and wave-like tunnelling between branches, on forces from r²SCAN+rVV10", "program": "The DFT code, phono3py 4.13 and FourPhonon 1.3, with our own scripts for the force constants", "known_error": "In our test of r²SCAN near 300 K on 7 crystals with such strongly damped phonons, it was typically a factor of 1.4 from the measured value, and mostly too low."}, "notes": ["The crystal is taken as perfectly ordered, and any mixing of its elements on one kind of site, as in a solid solution, would usually lower the conductivity, and greatly if their masses differ widely.", "The conductivity is a mean over directions, for the perfect lattice as it is at 0 K, whether or not that survives to this temperature.", "The force constants were fitted to the forces in 128 randomly displaced supercells, with Born charges found by perturbation theory with r²SCAN.", "The strongest bonds set the cubic forces' share, which says little of a loosely held atom.", "The carriers' medians are weighted by the heat that each mode carries, and that of the free path needn't be the product of the other two. These medians follow whichever modes still carry the heat, so more scattering can raise them.", "Branches are counted from the lowest at each wavevector.", "The phonons' mesh has 990 wavevectors, and a listed mode's share of the heat is that of all its equivalent wavevectors together. The modes nearest Γ also stand for the longer waves that the mesh misses, so their shares, and those of the lowest frequencies, depend on the mesh.", "Tunnelling between branches is in the conductivity, and is left out of the shares of the heat and of the medians.", "Wavevectors q are in the reciprocal axes of the conventional cell. After ≡ comes the shortest equivalent one."], "caution": "Some of these results are doubtful; see the notes after them.", "values": {"conductivity_W_per_m_K": 1.1, "conductivity_by_axis_W_per_m_K": {"a": 0.96, "b": 0.88, "c": 1.5}, "isotopically_pure_conductivity_W_per_m_K": 1.1, "conductivity_in_100_nm_grains_W_per_m_K": 0.92, "conductivity_by_axis_within_one_100_nm_grain_W_per_m_K": {"a": 0.78, "b": 0.7, "c": 1.3}, "frequency_below_which_heat_is_carried_in_100_nm_grains_cm-1": {"50%": 45, "90%": 181}, "percent_of_heat_by_the_lowest_three_branches_in_100_nm_grains": 62, "lattice_thermal_diffusivity_mm2_per_s": 0.81, "isochoric_heat_capacity_MJ_per_m3_K": 1.37, "heat_carriers": {"median_free_path_nm": 13, "median_speed_km_per_s": 2.0, "median_lifetime_ps": 5.3, "percent_of_heat_capacity_that_carries_half_the_heat": 0.99}, "frequency_below_which_heat_is_carried_cm-1": {"50%": 37, "90%": 167}, "percent_of_heat_by_frequency_cm-1": {"0 to 25": 28, "25 to 50": 37, "50 to 75": 14, "75 to 100": 6, "100 to 125": 0, "125 to 150": 2, "150 to 175": 3, "175 to 200": 3, "200 to 225": 2, "over 225": 4}, "percent_of_heat_by_branch": {"1": 23, "2": 22, "3": 24, "4": 3, "5": 2, "6": 2, "7 to 30": 23}, "modes_that_carry_the_most_heat": [{"branch": 3, "at": "q = (1/9, 1/5, 1/11)", "equivalent_wavevectors": 8, "frequency_cm-1": 36, "speed_km_per_s": 3.9, "lifetime_ps": 11, "percent_of_heat": 3.0}, {"branch": 3, "at": "q = (0, 1/5, 1/11)", "equivalent_wavevectors": 4, "frequency_cm-1": 28, "speed_km_per_s": 3.9, "lifetime_ps": 17, "percent_of_heat": 2.5}, {"branch": 3, "at": "q = (1/9, 0, 0)", "equivalent_wavevectors": 2, "frequency_cm-1": 20, "speed_km_per_s": 3.7, "lifetime_ps": 30, "percent_of_heat": 2.5}, {"branch": 3, "at": "q = (1/9, 1/5, 0)", "equivalent_wavevectors": 4, "frequency_cm-1": 31, "speed_km_per_s": 4.1, "lifetime_ps": 12, "percent_of_heat": 2.0}, {"branch": 3, "at": "q = (1/9, 0, 1/11)", "equivalent_wavevectors": 4, "frequency_cm-1": 29, "speed_km_per_s": 4.0, "lifetime_ps": 12, "percent_of_heat": 1.9}, {"branch": 2, "at": "q = (0, 1/5, 0)", "equivalent_wavevectors": 2, "frequency_cm-1": 11, "speed_km_per_s": 2.1, "lifetime_ps": 68, "percent_of_heat": 1.7}, {"branch": 3, "at": "q = (0, 1/5, 0)", "equivalent_wavevectors": 2, "frequency_cm-1": 23, "speed_km_per_s": 4.4, "lifetime_ps": 15, "percent_of_heat": 1.7}, {"branch": 1, "at": "q = (1/9, 0, 1/11)", "equivalent_wavevectors": 4, "frequency_cm-1": 15, "speed_km_per_s": 2.3, "lifetime_ps": 31, "percent_of_heat": 1.6}], "heat_capacity_weighted_anharmonic_linewidth_percent_of_frequency": 5.6, "cubic_forces_at_classical_thermal_displacements_percent_of_harmonic": 26, "four_phonon_percent_of_heat_carrying_phonons_scattering": 14, "tunnelling_percent_of_conductivity": 17}, "structure": {"cell": {"a": 7.023, "b": 13.079, "c": 6.462}, "sites": [["Ba", "8j", 0.1725, 0.3564, 0], ["Mg", "4a", 0, 0, 0.25], ["P", "8j", 0.2095, 0.1078, 0]], "relaxed_in": "r²SCAN+rVV10", "starting_structure": "a calculated one from the Alexandria database"}, "ground_state": {"method": "r²SCAN+rVV10", "program": "dft", "energy_above_hull_meV_per_atom": 0, "magnetic_order": "none"}, "notes_on_the_results": {"notes": ["The conductivity would be 14% higher without four-phonon scattering, and 1% lower in the relaxation-time approximation.", "Our own correction for the longest sound waves, which phono3py's mesh samples poorly, gives 10% of the conductivity.", "The grains' walls are taken to scatter every phonon. The conductivity in grains includes 0.19 W/(m K) of tunnelling, which was calculated again with the walls' scattering added to the modes' widths. The values by axis within one grain include tunnelling.", "Tunnelling isn't calculated again for the mean values without four-phonon scattering and with one isotope of each element, but is held at 0.19 W/(m K).", "By the fitted force constants, the lowest optical mode at Γ is 66 cm⁻¹, moving the atoms mostly along c, with 99% of its kinetic energy on Ba; and the lowest mode of the waves that double the cell, at the zone-boundary point q = (0, 0, 1) ≡ (0, 1, 0), is 35 cm⁻¹, with 69% of its kinetic energy on Ba and 23% on P. Under 40 cm⁻¹ the fit can be off by tens of cm⁻¹, and can hide a weak instability. A mode can be low because its atoms are heavy, so these shares needn't show which atom is held most loosely.", "At 600 K its phonons are strongly damped. Heat then also shifts their frequencies, which is left out, and can change the value by a third or more.", "A separate calculation of its harmonic spectrum, by frozen waves, found no imaginary mode at its own wavevectors.", "The remaining notes are on the crystal's structure and ground state.", "At its size, the gap in r²SCAN+rVV10 is typically 20 to 40% too narrow, by our tests, and can be under half the real one."]}, "run_times": {"this_property": ["Drawing of randomly displaced supercells: 1 s on 4 vCPUs (AMD EPYC).", "r²SCAN+rVV10 single point, 120 runs: from 5 s (30 atoms, 2×2×2 k-mesh) to 20 s (50 atoms, 12 k-points) on 16 vCPUs (AMD EPYC), summing to 22 min.", "r²SCAN+rVV10 single point, 12 runs (30 atoms, 6 k-points): 14 to 18 s each on 4 vCPUs (AMD EPYC), summing to 3.2 min.", "r²SCAN DFPT permittivity and Born charges with their ground state (10 atoms, 75 k-points, 7×7×7 k-mesh for the density and further k-points of its own for the field's response): 53 s on 16 vCPUs (AMD EPYC).", "phono3py and FourPhonon, phonon Boltzmann transport with three-phonon scattering and randomly sampled four-phonon processes, after a fit of force constants to given forces (10 atoms, 990 three-phonon q-points): 3.9 min on 16 vCPUs (AMD EPYC).", "Together these used 7.3 vCPU-hours."]}}